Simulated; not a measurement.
{"formula": "SrZnHf2N4", "space_group": "Cmcm", "property": "band gap", "method": {"name": "HSE06, without phonons or spin–orbit coupling, but for the values that name the coupling", "program": "dft", "known_error": "In our tests on 150 semiconductors to which it gave 1 to 4 eV, HSE06 missed the measured gap by 0.3 eV on average, and was up to about 1 eV too narrow in ionic ones."}, "notes": ["HSE06's band edges were sought on its k-mesh, at points where the ground state's bands lie at or near their edges, and where its own levels pointed to a narrower gap. So a place that symmetry doesn't fix is usually taken from those bands, and is only rough.", "The change that spin–orbit coupling makes to the gap is from HSE06 made self-consistent with it.", "Coordinates of k are in the reciprocal axes of the conventional cell."], "values": {"band_gap_eV": 1.58, "gap_type": "indirect", "valence_top_at": "Γ", "conduction_bottom_at": "zone-boundary point k = (0, 1, 0)", "least_direct_gap_eV": 1.81, "least_direct_gap_at": "near k = (0, 1, 0.17)", "band_gap_with_spin_orbit_eV": 1.57, "least_direct_gap_with_spin_orbit_eV": 1.82}, "structure": {"cell": {"a": 3.307, "b": 11.067, "c": 11.354}, "sites": [["Sr", "4c", 0, 0.1017, 0.25], ["Zn", "4c", 0, 0.834, 0.25], ["Hf", "8f", 0, 0.3661, 0.0506], ["N", "4a", 0, 0, 0], ["N", "4c", 0, 0.4301, 0.25], ["N", "8f", 0, 0.2585, 0.6022]], "relaxed_in": "r²SCAN", "starting_structure": "a calculated one from the Alexandria database"}, "ground_state": {"method": "r²SCAN", "program": "dft", "energy_above_hull_meV_per_atom": 0, "band_gap_eV": 0.99, "band_gap_with_spin_orbit_eV": 0.99, "magnetic_order": "none"}, "run_times": {"this_property": ["HSE06 single point with band energies, 2 runs (16 atoms): 25 s (24 k-points, bands at 1 k-point) and 49 s (96 k-points, bands at 2 k-points) on 16 vCPUs (AMD EPYC).", "HSE06+SOC single point with band energies (16 atoms, 24 k-points, bands at 1 k-point): 95 s on 32 vCPUs (AMD EPYC).", "Together these used 70 vCPU-minutes."]}}